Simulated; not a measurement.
{"formula": "HgSeCl", "space_group": "P-1", "property": "refractive index and optical absorption", "method": {"name": "r²SCAN+rVV10 by independent particles, moved to HSE06's gap, without excitons, local fields, phonons or spin–orbit coupling", "program": "dft", "known_error": "In our tests on 54 crystals with direct gaps over 1.2 eV, it missed the refractive index measured below the gap by 3% on average, while Abbe numbers were about a quarter too high, and absorption near the edge was often only half the measured."}, "notes": ["Local fields would lower the index and the absorption most for light polarised perpendicular to its layers. In our tests on four layered semiconductors, that index less the one within the layers was 0.2 to 0.6 too high, so a large birefringence may be half the real one, and a small one many times too small or of the wrong sign. If p, d or f levels of Hg form a band edge, spin–orbit coupling mixes them, which can shrink the spread between polarisations.", "The onsets share the error of HSE06's gap. In our tests on 150 semiconductors to which it gave 1 to 4 eV, HSE06 missed the measured gap by 0.3 eV on average, and was up to about 1 eV too narrow in ionic ones.", "Coordinates of k are in the reciprocal axes of the conventional cell."], "caution": "Some of these results are doubtful; see the notes after them.", "values": {"refractive_index_at_long_wavelengths": 2.52, "electronic_permittivity": 6.34, "refractive_index_at_589_nm": 2.7, "refractive_index_at_589_nm_by_polarisation": {"at 39° from b": 2.35, "at 47° from a": 2.8, "at 44° from a": 2.94}, "birefringence_at_long_wavelengths": 0.504, "birefringence_at_589_nm": 0.584, "abbe_number": null, "onset_of_direct_absorption_at_1_per_μm_eV": 1.6, "onset_above_band_gap_eV": 0.24, "onset_of_direct_absorption_at_10_per_μm_eV": 2.53, "direct_absorption_at_589_nm_per_μm": 5.7, "efficiency_of_an_ideal_solar_cell_0.5_μm_thick_by_direct_absorption_percent": 24.5}, "structure": {"cell": {"a": 4.212, "b": 5.825, "c": 6.998, "alpha": 83.5, "beta": 87.72, "gamma": 71.03}, "sites": [["Hg", "2i", 0.0611, 0.2977, 0.2888], ["Se", "2i", 0.4104, 0.7086, 0.9348], ["Cl", "2i", 0.1699, 0.2067, 0.6419]], "relaxed_in": "r²SCAN+rVV10", "starting_structure": "a calculated one from the Alexandria database"}, "ground_state": {"method": "r²SCAN+rVV10", "program": "dft", "energy_above_hull_meV_per_atom": 61, "magnetic_order": "none"}, "notes_on_the_results": {"notes": ["Every transition is moved up by 0.56 eV, which makes the least direct gap 1.59 eV, as in HSE06. The band gap in HSE06 is 1.37 eV, and without phonons nothing is absorbed between the two.", "The transition across r²SCAN+rVV10's least direct gap, at a point near k = (0.01, −0.29, 0.13), is allowed: its Kane energy 2|p|²/m is 1.29 eV, as a mean over polarisations.", "Some polarisation reaches 1 per μm at 1.59 eV, and at 2.92 eV all of them do, a spread of 1.33 eV. The first polarisation lies at 9° from a and the last at 24° from b, 86° apart.", "Up to 9 eV, the mean ε₂, smoothed by 0.1 eV, has peaks of 6.6 at 4.4 eV, 5.7 at 5.1 eV and 5.2 at 7.4 eV.", "Light of 589 nm lies above the direct gap, so the index there is the real part of a complex one, which we haven't tested and which can change fast with the wavelength. The mean index rises by 0.1045 from 656 to 486 nm, for an Abbe number of 16.3, which doesn't count, since the crystal absorbs at or near those wavelengths.", "Sunlight (AM1.5G) offers 34.2 mA/cm² above the band gap of 1.37 eV, of which a film 500 nm thick on a mirror, with no reflection at its front, absorbs 25.1 by direct transitions. With only the radiative loss of a perfect absorber with that gap, a film's efficiency would be 24.5%.", "The remaining notes are on the crystal's structure and ground state.", "At its size, the gap in r²SCAN+rVV10 is typically 20 to 40% too narrow, by our tests, and can be under half the real one."]}, "run_times": {"this_property": ["HSE06 single point with band energies (6 atoms, 112 k-points, bands at 3 k-points): 34 s on 16 vCPUs (Intel Xeon).", "r²SCAN+rVV10 single point with independent-particle optics (6 atoms, 216 k-points, 108-point k-mesh for the optics, 73 bands, k·p interpolation between the k-points): 86 s on 4 vCPUs (Intel Xeon).", "r²SCAN+rVV10 single point with independent-particle optics (6 atoms, 216 k-points, 1 k-point for the optics, 10 empty bands): 28 s on 4 vCPUs (Intel Xeon).", "Together these used 17 vCPU-minutes."]}}